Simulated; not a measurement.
{"material": "amorphous Si₆₂Mg₁₇Y₁₁Al₁₀ oxynitride with 56% N", "nominal_atomic_percent": {"Al": 4.26, "Mg": 7.24, "N": 32.15, "O": 25.26, "Si": 26.41, "Y": 4.69}, "how_its_cells_were_made": "The learned potential PET-MAD-S 1.6 cooled 6 melts of about 100 atoms (starting temperature 3700 to 3900 K) at 82 to 86 K/ps, with its pressure corrected to DFT's, to 45% of their starting temperature, and then to 300 K in a few ps. VASP, in r²SCAN+rVV10 without spin, then relaxed each glass's atoms and volume at 0 K. Springs kept the hot anions from pairing. So fast a quench leaves more disorder than a real glass has, and the composition may really crystallise or unmix.", "cell": "Number 5 of 6. One cell's values scatter about the glass's.", "atoms_in_the_cell": {"Al": 4, "Mg": 8, "N": 33, "O": 26, "Si": 27, "Y": 5}, "structure": {"method": "A learned potential's quench, last relaxed in r²SCAN+rVV10 by our DFT code.", "cubic_cell_side_angstrom": 10.706, "positions_angstrom": {"Al": [[2.49, 7.83, 9.95], [5.24, 2.82, 2.87], [9.26, 6.31, 2.64], [0.36, 1.18, 8.2]], "Mg": [[3.77, 4.93, 6.75], [5.93, 7.08, 8.83], [7.97, 2.4, 6.99], [10.24, 3.53, 3.1], [5.57, 8.62, 3.44], [6.16, 5.72, 1.92], [10.65, 9.74, 0.64], [3.78, 5.5, 0.22]], "N": [[9.05, 4.96, 3.85], [3.06, 9.01, 7.58], [2.24, 7.3, 3.69], [8.76, 9.42, 1.17], [1.32, 7.21, 8.67], [7.07, 0.83, 6.1], [4.25, 0.22, 6.06], [8.14, 3.98, 0.26], [4.91, 1.44, 9.25], [4.71, 8.07, 5.33], [3.78, 8.91, 1.84], [8.27, 6.52, 1.09], [3.4, 0.77, 0.65], [1.69, 0.05, 4.99], [10.43, 5.66, 10.1], [4.34, 7.52, 10.09], [10.05, 10.27, 4.3], [3.63, 3.81, 8.42], [2.45, 6.47, 6.32], [1.0, 2.11, 3.31], [0.56, 8.34, 6.2], [7.64, 5.56, 9.09], [5.89, 9.31, 7.64], [7.36, 8.19, 9.74], [7.62, 4.21, 6.11], [8.35, 8.94, 6.12], [5.68, 10.08, 10.68], [7.89, 10.5, 8.53], [5.74, 5.98, 7.15], [2.0, 1.6, 7.35], [1.21, 10.45, 2.04], [6.51, 3.47, 8.5], [1.91, 7.04, 0.83]], "O": [[2.05, 9.49, 10.45], [2.05, 4.5, 0.42], [6.26, 8.04, 1.55], [4.38, 5.64, 4.89], [5.53, 1.57, 4.03], [6.39, 4.17, 3.32], [1.45, 4.46, 4.32], [10.55, 10.59, 7.1], [10.03, 6.16, 7.32], [7.32, 9.48, 3.71], [6.83, 6.38, 4.53], [4.25, 6.29, 2.05], [3.03, 2.48, 5.15], [9.44, 1.99, 8.33], [5.11, 2.61, 6.58], [10.46, 2.95, 0.95], [3.46, 3.2, 2.74], [8.33, 1.37, 0.03], [8.59, 2.17, 2.45], [0.07, 5.55, 2.08], [1.05, 4.31, 8.06], [1.47, 2.11, 9.55], [5.57, 4.71, 0.22], [9.41, 7.67, 3.8], [5.78, 1.85, 1.37], [10.4, 0.07, 9.62]], "Si": [[7.53, 4.78, 4.5], [7.34, 10.1, 6.86], [2.64, 10.11, 1.25], [5.0, 1.01, 0.17], [5.61, 6.56, 5.58], [0.37, 9.94, 5.69], [0.92, 5.66, 0.71], [8.77, 5.52, 10.45], [0.38, 5.75, 8.49], [2.72, 1.05, 5.87], [6.8, 4.25, 9.98], [8.94, 0.79, 9.35], [7.02, 4.89, 7.52], [4.97, 8.55, 0.58], [4.45, 9.3, 6.66], [8.76, 9.07, 4.43], [1.9, 7.83, 7.16], [7.84, 8.14, 0.67], [3.26, 6.92, 4.92], [2.12, 3.1, 8.35], [6.61, 9.61, 9.25], [0.77, 0.41, 3.54], [2.23, 3.13, 3.91], [8.9, 2.66, 0.93], [5.55, 1.31, 5.64], [4.98, 2.76, 8.23], [2.95, 7.3, 2.19]], "Y": [[1.83, 2.4, 1.08], [7.55, 0.31, 2.13], [0.34, 6.26, 5.01], [3.06, 0.2, 8.97], [9.63, 8.39, 7.85]]}}, "density": {"method": "The volume that VASP's r²SCAN+rVV10 gave after the learned potential's quench.", "known_error": "It was 4% from the measured density (root mean square) in 45 oxide glasses and dense films.", "g_per_cm3": 3.23}, "thermal_conductivity": {"method": "Calculated by the harmonic theory of Allen and Feldman, in r²SCAN+rVV10 without spin, by our plane-wave PAW DFT code. That relaxed the cell's atoms again at its volume, to 0.003 eV/Å, and found its force constants by perturbation theory, at 500 eV and Γ. They were interpolated to 4×4×4 wavevectors, with the long-ranged forces of the Born charges. A mode's diffusivity sums its couplings to the others by the heat flux, and we gave that sum's delta function a Gaussian's standard deviation of 1.5 meV, which is four spacings of the lower half of the modes. The modes have Bose–Einstein statistics, and the structure is frozen at every temperature. Anharmonicity, the long free paths of sound waves, any electrons' heat and a film's interfaces are left out.", "known_error": "It usually reads low, and it failed its check on films. For about 55 bulk oxide glasses at room temperature, it gave a median 0.8 of the measured value, and 0.65 to 1.1 for eight in ten. About a quarter of those were measured as diffusivities, which we multiplied by our own heat capacities. For 19 oxide and nitride films the median was 0.8 too, but that range was 0.5 to 1.6, and it predicted the changes between one laboratory's films no better than assuming none. In–Zn and In–Ga–Zn oxides read 0.45 to 0.75, and no oxide of Hf or Zr could be checked. Other temperatures are nearly unchecked, and the cold values can be much lower still, as Si₃N₄'s was at 100 K.", "at_300_k_w_per_m_k": 1.07, "along_x_y_and_z_at_300_k_w_per_m_k": [1.12, 0.997, 1.1], "by_temperature_w_per_m_k": {"100 K": 0.433, "150 K": 0.671, "200 K": 0.848, "250 K": 0.977, "300 K": 1.07, "400 K": 1.2, "500 K": 1.27, "600 K": 1.32}}, "dielectric_response": {"method": "Perturbation theory in r²SCAN+rVV10 by our DFT code, on a shifted 2×2×2 mesh, with the ions' part from the harmonic modes at Γ. One soft mode can dominate that part in a cell.", "known_error": "These weren't themselves checked against measurements. In 356 oxide cells both constants were a median 2% above those of a method in VASP, whose static constant erred by about 25% against measured oxides. That one was 1.6 to 1.8 times too high for five of nine films with much La or Zr, and only 0.4 to 0.6 of the four highest measured constants, those of Nb₂O₅, SrTa₂O₆, LaLuO₃ and a bismuth borate.", "electronic_dielectric_constant": 3.53, "static_dielectric_constant": 9.8, "mean_born_charges_e": {"Al": 2.79, "Mg": 2.09, "N": -2.34, "O": -2.0, "Si": 3.09, "Y": 3.57}}, "run_times": ["r²SCAN+rVV10 relaxation, perturbation theory with a field and Allen–Feldman sums in our DFT code (103 atoms): 404 s on 16 vCPUs (AMD EPYC)."]}